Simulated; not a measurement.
{"formula": "CuPd2F6", "space_group": "P4_2/mnm", "property": "magnetic ordering temperature, exchange couplings and magnons", "method": {"name": "r²SCAN+U (U = 3 eV on Cu) fit to collinear orders' energies, with a classical Monte Carlo", "program": "The DFT code and UppASD 6.0.2", "known_error": "Our tests had too few crystals with such spins to give its error."}, "notes": ["The couplings are from the energies of collinear orders, with the relaxed crystal held. 23 runs were made, in cells of up to 36 atoms. The k-meshes have 24 to 75 points.", "The Curie–Weiss temperature is much rougher than an ordering temperature, and can have the wrong sign where couplings compete.", "With a U the couplings and magnons may still be too strong. Classical spins order too low, which can hide that in the temperature.", "The remaining notes are on the crystal's structure and ground state.", "r²SCAN+U can choose the wrong magnetic order, or give one to a crystal that really has none.", "Where Cu is beyond divalent, the gap and the moments can be false: r²SCAN with a U gave both to LaCuO₃, whose films are paramagnetic metals (Wang et al., arXiv:2504.07369, 2025)."], "caution": "The crystal's structure or ground state is in some doubt; see the notes after the results.", "structure": {"cell": {"a": 4.854, "c": 9.958}, "sites": [["Cu", "2a", 0, 0, 0], ["Pd", "4e", 0, 0, 0.3354], ["F", "4f", 0.2804, 0.2804, 0], ["F", "8j", 0.3093, 0.3093, 0.3368]], "relaxed_in": "r²SCAN+U (U = 3 eV on Cu)", "starting_structure": "a calculated one from the Alexandria database"}, "values": {"neel_temperature_K": null}, "ground_state": {"method": "r²SCAN+U", "program": "dft", "energy_above_hull_meV_per_atom": 23, "magnetic_order": "antiferromagnetic"}, "notes_on_the_results": {"notes": ["Without a U, this fit gave KCuF₃ five times its measured temperature, so with spins on Cu none of the figures below is given as a value.", "They are fitted to E = −Σ J e·e over pairs of unit vectors, so a positive J favours parallel spins. There are 16 couplings, out to 6.9 Å, which take in those of longer bonds. Of the couplings, 6 are too small to tell from none, and taken as none. The fit has no separate term for 2 bonds within that reach, the shortest at 6.87 Å, so their couplings are either missing or taken in by others. The fit misses the energies by 0.17 meV per spin, where those energies span 65 meV per spin. The spins are Cu 1.0 and Pd 2.0 μB, by the orders' net moments.", "The chief couplings in meV, each with the first atom's number of such neighbours and how their spins lie: Pd–Pd −4.0 (1 at 3.28 Å, parallel), −10.2 (4 at 3.83 Å, opposed), −0.21 (4 at 4.85 Å, parallel), −0.40 (4 at 5.86 Å, parallel), −0.7 (1 at 6.68 Å, parallel), −2.6 (2 at 6.87 Å, parallel); Cu–Pd +2.3 (2 at 3.34 Å, parallel), −11.3 (4 at 3.80 Å, opposed), −3.0 (4 at 3.80 Å, opposed), −0.5 (2 at 6.62 Å, parallel).", "All of one atom's couplings add up to: Cu +60.7, Pd +59.0 meV. In such a sum each counts as positive where it favours this order. In the model, parallel spins lie 65 meV per spin above this order, with the structure held.", "In the model this order is stable against every small turn, so no spiral, canting or other order lies lower.", "In a classical Monte Carlo (UppASD) it orders at 158 K, against 231 K in mean field. The Curie–Weiss temperature is −275 K for these classical spins.", "Magnons, by UppASD's linear spin-wave theory without anisotropy: their band is 122 meV wide, and long waves travel at 24 km/s in the fastest direction and 13 in the slowest.", "With the same couplings, quantum spins that all had one S would have mean-field and Curie–Weiss temperatures (S + 1)/S times as large as these classical ones. But the model's moments differ in size, and if the real spins do too, no such factor holds.", "The remaining notes are on the crystal's structure and ground state.", "The crystal has moments on Pd, which has no U, and in our tests on such compounds the gap in r²SCAN+U was typically a third of HSE06's."]}, "run_times": {"this_property": ["r²SCAN+U single point, 10 runs (spin-polarised): from 22 s (18 atoms, 75 k-points) to 89 s (36 atoms, 32 k-points) on 4 vCPUs (AMD EPYC), summing to 7.6 min.", "r²SCAN+U single point, 13 runs (36 atoms, spin-polarised): from 17 s (36 k-points) to 72 s (32 k-points) on 16 vCPUs, summing to 6.9 min.", "UppASD, classical Heisenberg Monte Carlo temperature scan with the model's ground state and spin waves (6 spins and 56 couplings per cell, supercells of some thousands of spins): 43 s on 16 vCPUs (AMD EPYC).", "Together these used 2.5 vCPU-hours."]}}